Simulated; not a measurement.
{"formula": "TiRe", "space_group": "Pm-3m", "property": "dilute substitutional solute", "of": {"solute": "Y"}, "method": {"name": "r²SCAN supercell, relaxed in a fixed cell and corrected for its strain", "program": "dft", "known_error": "In pure non-magnetic metals, plain r²SCAN missed 22 measured heats of solution by 0.13 eV on average and up to 0.5, 32 changes of volume by 0.6 Å³ and up to 3.8, with transition metals' the worst, and 18 bindings with a vacancy by 0.07 eV and up to 0.2, and all three heats at saturation were 0.3 to 0.7 eV too high; no compound was checked."}, "notes": ["One atom of Y took the place of one of Re or Ti in a supercell of 54 atoms that repeats every 9.3 Å, and the atoms were relaxed in the fixed cell. Each of two unlike sites was calculated.", "The values leave out spin–orbit coupling.", "The remaining notes are on the crystal's structure and ground state.", "A real form can lie above another if it is made at high pressure or temperature. DFT can also misrank two forms, as r²SCAN puts rutile above anatase, and hcp Co above bcc."], "structure": {"cell": {"a": 3.104}, "sites": [["Ti", "1a", 0, 0, 0], ["Re", "1b", 0.5, 0.5, 0.5]], "relaxed_in": "r²SCAN", "starting_structure": "a measured one from the Crystallography Open Database"}, "values": {"replaces": "Re", "heat_of_solution_from_its_element_eV": 2.17, "chemical_potential_of_the_replaced_atom_for_that_heat_from_its_element_eV": -0.52, "heat_of_solution_at_saturation_eV": 2.17, "change_of_volume_Å3_per_solute_atom": 11.1, "strongest_binding_with_a_neighbouring_vacancy_eV": 0.22, "that_vacancy_is_of": "Re"}, "ground_state": {"method": "r²SCAN", "program": "dft", "energy_above_hull_meV_per_atom": 49, "magnetic_order": "none"}, "notes_on_the_results": {"notes": ["Its heat of solution on Re is 2.17 eV, counted from hcp Y (space group P6_3/mmc, ferromagnetic in r²SCAN, unlike the real metal; the moments lower that metal by about 40 meV per Y atom). That is for the growth of the host that favours the solute most, with a chemical potential, counted from the element at 0 K, of −0.52 eV for Re, in equilibrium with solid Ti₃Re₄ (structure by analogy) and solid Ti₅Re₄ (structure by analogy). The heat would be 2.78 eV on Ti, in the growth that favours each. None of the compounds of Y that were calculated would form first in that growth, so the heat at saturation is the same. The higher the heat at saturation, the less dissolves.", "With the Y on Re, relaxing moves the nearest atoms: 8 Ti by 0.12 Å outwards; 6 Re by under 0.01 Å. The Y stays on the site, and as nearest neighbours has 8 Ti at 2.80 Å and 6 Re at 3.10 Å. By the cell's stress and the host's bulk modulus, each atom of Y would swell the crystal by 11.1 Å³, or 74% of a mean atom's volume. For the fixed cell's strain, 0.07 eV has been taken off its energy there. For a large misfit, larger cells changed the heats by up to 0.2 eV in our three tests, and may change them by more. This state has no moments, and no run started with one on the solute.", "On Ti the Y would change the volume by +9.0 Å³, and has 8 Re at 2.78 Å and 6 Ti at 3.13 Å.", "Its binding energy with a vacancy of Re at 3.10 Å is 0.22 eV, so they attract. There the Y, which is on Re, moves 0.60 Å towards the empty site, which is 19% of the way. That is counted from the solute and the vacancy in cells of their own, with every cell corrected for its strain. A lone vacancy takes 2.20 eV on Re and 4.82 eV on Ti, in the growth for which the heat of solution is given.", "With a vacancy of Ti at 2.69 Å, the Y moves over half way into the empty site, and the cell lies 2.83 eV under the two apart. That can part into other defects than those two, so it isn't counted as a binding, though it may be bound.", "No site between the atoms was calculated. Each cell was relaxed again after the Y, or a lone vacancy's neighbour, had been pushed 0.3 Å off its place, so that no symmetry could hold it. That gained no more than 0.02 eV. A lower form may still have been missed. Zero-point motion and the entropy of vibrations are left out.", "The remaining notes are on the crystal's structure and ground state.", "The crystal lies 49 meV per atom above another structure of this formula, one built by analogy with a form of TiMo, in space group Imma."]}, "run_times": {"this_property": ["Choice of a supercell: 2 s on 16 vCPUs (AMD EPYC).", "r²SCAN single point, 4 runs: from 4 s (2 atoms, 6,912 k-points) to 50 s (53 atoms, 3×3×3 k-mesh, spin-polarised) on 4 vCPUs, summing to 66 s.", "r²SCAN single point, 11 runs: from 21 s (53 atoms, 3×3×3 k-mesh, spin-polarised) to 3.4 min (53 atoms, 256 k-points) on 16 vCPUs (Intel Xeon), summing to 17 min.", "r²SCAN relaxation in a fixed cell, 17 runs (3×3×3 k-mesh): from 14 s (54 atoms, 3 steps) to 2.9 min (53 atoms, 7 steps) on 16 vCPUs (Intel Xeon), summing to 23 min.", "r²SCAN relaxation in a fixed cell (53 atoms, 3×3×3 k-mesh, 4 steps): 38 s on 4 vCPUs (Intel Xeon 6975P-C).", "Together these used 11 vCPU-hours.", "Its runs, timed or not, include those on the perfect crystal, but not any shared ones behind its elements' energies and its competing phases."]}}